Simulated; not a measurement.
{"formula": "HfZr3Ge2", "space_group": "Fmm2", "property": "plasma frequency and Fermi velocity", "method": {"name": "r²SCAN", "program": "The DFT code and BoltzTraP2 26.3.1", "known_error": "In our tests on 28 metals, its plasma frequencies missed the measured ones by 13% in the median and were mostly too high, most of all in the magnets Fe and FeSn, at 1.7 and 2.6 times the measured."}, "notes": ["BoltzTraP2 interpolated the bands from 1963 irreducible k-points. The sums over the Fermi surface are at 300 K, without spin–orbit coupling. The plasma frequency is Drude's, unscreened. All electrons are taken to have one mean free path λ, which isn't calculated. Correlations that make electrons heavier are left out."], "structure": {"cell": {"a": 5.379, "b": 9.386, "c": 9.425}, "sites": [["Hf", "4a", 0, 0, 0], ["Zr", "4a", 0, 0, 0.313], ["Zr", "8c", 0, 0.1556, 0.656], ["Ge", "8b", 0.25, 0.25, 0.4064]], "relaxed_in": "r²SCAN", "starting_structure": "a calculated one from the Open Quantum Materials Database"}, "values": {"plasma_frequency_eV": 3.63, "rms_fermi_velocity_1e5_m_per_s": 4.71, "resistivity_times_mean_free_path_1e-16_ohm_m2": 19.1, "lowest_plasma_frequency_eV": 2.78, "highest_plasma_frequency_eV": 4.88, "resistivity_times_mean_free_path_along_best_axis_1e-16_ohm_m2": 11.3, "resistivity_times_mean_free_path_along_worst_axis_1e-16_ohm_m2": 29.8}, "ground_state": {"method": "r²SCAN", "program": "dft", "energy_above_hull_meV_per_atom": 2, "magnetic_order": "none"}, "notes_on_the_results": {"notes": ["The plasma frequency is 4.88 eV along a, 2.81 along c and 2.78 along b, with a root mean square of 3.63. On their own k-mesh, these sums have 0.45 states per eV and atom at the Fermi level.", "The resistivity times λ is 11.3 × 10⁻¹⁶ Ω m² along a, 28.5 along c and 29.8 along b, with a harmonic mean of 19.1."]}, "run_times": {"this_property": ["r²SCAN single point with band energies (6 atoms, 360 k-points, bands at 115 k-points): 21 s on 4 vCPUs (AMD EPYC).", "r²SCAN single point with band energies, 6 runs (6 atoms, 360 k-points): from 12 s (bands at 280 k-points) to 36 s (bands at 1,963 k-points) on 16 vCPUs (AMD EPYC), summing to 1.7 min.", "BoltzTraP2, band interpolation and Boltzmann transport, 4 runs (6 atoms, 5 bands): from 5 s (115 irreducible k-points) to 27 s (1,963 irreducible k-points) on 4 vCPUs (AMD EPYC), summing to 45 s.", "Together these used 32 vCPU-minutes."]}}